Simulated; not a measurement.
{"formula": "AgPb2Br5", "space_group": "C2/c", "property": "effective masses", "method": {"name": "r²SCAN+rVV10 without spin–orbit coupling or phonons, as the bare bands' conductivity masses, averaged over each edge's carriers at 300 K", "program": "The DFT code and BoltzTraP2 26.3.1", "known_error": "Without spin–orbit coupling, masses in compounds of Tl, Pb, Bi, Po or At can be far off, and in our tests on two lead chalcogenides were about four times the measured ones or more."}, "notes": ["A carrier's mass is the harmonic mean over directions.", "The distance to the next band is the least at one k-point, among the states within 0.1 eV of the edge.", "Spin–orbit coupling on its heavy atoms can change the masses markedly.", "Values are capped at 50 mₑ. A heavier mass is only rough, and the interpolation's noise can make it far too light.", "Coordinates of k are in the reciprocal axes of the conventional cell.", "The remaining notes are on the crystal's structure and ground state.", "r²SCAN+rVV10 puts Cu's and Ag's filled d levels too high, so such a compound's gap is typically 1 to 2 eV too narrow, and can close.", "With spin–orbit coupling a gap in r²SCAN+rVV10 is usually too narrow, so it needn't be nearer the real one than the gap without."], "values": {"electron_mass_mₑ": 0.88, "electron_masses_by_direction_mₑ": {"at 11° from the normal to the bc plane": 0.53, "at 11° from c": 1.1, "along b": 1.6}, "electron_density_of_states_mass_mₑ": 2.4, "effective_density_of_conduction_states_at_300_K_per_cm3": 9.3e+19, "conduction_bottom_at": "zone-boundary point k = (1, 0, 0)", "distance_to_the_next_conduction_band_eV": 0.0, "hole_mass_mₑ": 1.0, "hole_masses_by_direction_mₑ": {"along c": 0.63, "along b": 0.74, "normal to the bc plane": "over 50"}, "hole_density_of_states_mass_mₑ": 2.0, "effective_density_of_valence_states_at_300_K_per_cm3": 7.2e+19, "valence_top_at": "zone-boundary point k = (1, 0, 0)", "distance_to_the_next_valence_band_eV": 0.39}, "structure": {"cell": {"a": 16.569, "b": 7.035, "c": 7.978, "beta": 96.23}, "sites": [["Ag", "4c", 0.25, 0.25, 0], ["Pb", "8f", 0.1041, 0.231, 0.566], ["Br", "4e", 0, 0.0761, 0.25], ["Br", "8f", 0.0873, 0.3811, 0.9235], ["Br", "8f", 0.2212, 0.0876, 0.3176]], "relaxed_in": "r²SCAN+rVV10", "starting_structure": "a measured one from the Crystallography Open Database"}, "ground_state": {"method": "r²SCAN+rVV10", "program": "dft", "energy_above_hull_meV_per_atom": 0, "magnetic_order": "none"}, "notes_on_the_results": {"notes": ["Holes, whose edge lies at the zone-boundary point k = (1, 0, 0): 0.63 mₑ along c, 0.74 along b and 300 normal to the bc plane, with a harmonic mean of 1.02. Their density-of-states mass, with all bands and valleys, is 2.03 mₑ. At the edge's own wavevector, the next band lies 0.52 eV lower. Among the states within 0.1 eV of the edge, that vertical distance falls to about 0.39 eV."]}, "run_times": {"this_property": ["r²SCAN+rVV10 single point with band energies, 6 runs (16 atoms, 30 k-points): from 10 s (bands at 37 k-points) to 35 s (bands at 263 k-points) on 16 vCPUs (AMD EPYC), summing to 2.5 min.", "BoltzTraP2, band interpolation and Boltzmann transport (16 atoms, 5 bands, 672 irreducible k-points): 27 s on 4 vCPUs (Intel Xeon).", "Together these used 43 vCPU-minutes."]}}